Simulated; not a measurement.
{"formula": "Nb0.25Ta0.75As", "space_group": "I4_1md", "property": "random alloy", "of": {"alloy": "Nb1-xTaxAs", "x": 0.75}, "method": {"name": "r²SCAN on a special quasirandom cell of 120 atoms, at 0 K and without the entropy of mixing", "program": "The DFT code, and icet 4.0 for the arrangement", "known_error": "We have no test on such alloys, and in our tests on six alloys of two metals, the mixing energy missed the measured or fitted one by 17 meV per atom on average, and by 48 in Cu–Au."}, "notes": ["Neither end member was found to have moments, and the cell was calculated without spin.", "The distances are means over each shared site's 6 nearest atoms.", "The formation energy is relative to bcc Ta, bcc Nb and black As (not its usual form).", "Our list of phases has no other structure of this formula, so none was compared."], "structure": {"cell": {"a": 3.446, "c": 11.719}, "sites": [[{"Nb": 0.25, "Ta": 0.75}, "4a", 0, 0, 0], ["As", "4a", 0, 0, 0.4175]], "relaxed_in": "r²SCAN", "starting_structure": "one between the relaxed NbAs and TaAs, both begun in the structure of NbAs, which is a measured one from the Crystallography Open Database"}, "values": {"mixing_energy_meV_per_atom": -1.1, "interaction_parameter_eV_per_shared_site": -0.012, "formation_energy_eV_per_atom": -0.676, "density_g_per_cm3": 11.16, "volume_Å3_per_atom": 17.4, "volume_above_vegards_law_percent": 0.0, "mean_nearest_neighbour_distances_Å": {"Nb–As": 2.62, "Ta–As": 2.62}}, "ground_state": {"method": "r²SCAN", "program": "dft", "energy_above_hull_meV_per_atom": 0}, "notes_on_the_results": {"notes": ["The mixing energy takes the end members on the cell's own k-points, and would be −1.3 meV per atom with them on their usual meshes. In our tests on small cells of metals, the k-points left errors of up to 4 meV per atom in the mixing energy.", "The structure is the supercell's average, in NbAs's symmetry, and the atoms lie up to 0.01 Å from its sites. A learned potential took the relaxation's first steps, and DFT finished it."]}, "run_times": {"this_property": ["r²SCAN single point, 11 runs (4 atoms): from 4 s (512 k-points, light settings) to 43 s (512 k-points, spin-polarised, light settings) on 4 vCPUs, summing to 2.3 min.", "r²SCAN single point (120 atoms, 60 k-points): 18 min on 32 vCPUs (AMD EPYC).", "r²SCAN single point, 2 runs (4 atoms, 1,800 k-points): 11 to 23 s each on 16 vCPUs.", "r²SCAN relaxation, 3 runs (4 atoms): from 11 s (243 k-points, 5 steps) to 32 s (243 k-points, 6 steps) on 4 vCPUs, summing to 59 s.", "r²SCAN relaxation, 3 runs: from 29 s (4 atoms, 3,087 k-points, 5 steps) to 17 min (120 atoms, 2×2×2 k-mesh, 4 steps) on 16 vCPUs, summing to 18 min.", "r²SCAN single point with band energies, 7 runs (4 atoms): from 3 s (30 k-points, bands at 5 k-points) to 17 s (800 k-points, bands at 283 k-points) on 4 vCPUs, summing to 59 s.", "r²SCAN single point with band energies, 5 runs: from 8 s (4 atoms, 800 k-points, bands at 849 k-points) to 95 min (120 atoms, 3×3×3 k-mesh, bands at 93 k-points) on 16 vCPUs, summing to 4.1 h.", "The learned potential PET-MAD, first guess at the structure, which DFT may not use (4 atoms): 14 s on 4 vCPUs (AMD EPYC).", "The learned potential PET-MAD, relaxations of the shaken end members, with the choice of their supercell (120 atoms): 73 s on 4 vCPUs (AMD EPYC).", "HSE06 single point with band energies, 3 runs (4 atoms, bands at 5 k-points): from 27 s to 55 s (both of those: 243 k-points) on 16 vCPUs, summing to 1.9 min.", "icet and the learned potential PET-MAD, search for a special quasirandom structure, and its relaxation to start DFT from (120 atoms): 46 s on 4 vCPUs (AMD EPYC).", "r²SCAN+SOC single point with band energies (4 atoms, 30 k-points, bands at 5 k-points): 13 s on 4 vCPUs (AMD EPYC).", "Together these used 82 vCPU-hours.", "Its runs, timed or not, include those on its pure end members."]}}